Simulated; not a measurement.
{"property": "hyperfine couplings of a paramagnetic defect, as ESR and ENDOR would see them", "host": "wurtzite ZnO", "formula": "ZnO", "defect": "vanadium (V, which isn't a vacancy) on a site of Zn", "symbol": "V_Zn", "charge": 1, "spin_S": "1", "method": "Every coupling is calculated by DFT, and not measured, in the plane-wave PAW program VASP 6.6.1 (a patched build), with the tensors as in Szász, Hornos, Marsman and Gali (Phys. Rev. B 88, 075202). Each is under its method's name: the screened hybrid HSE06; DD-PBE0, an unscreened hybrid with a share of 1/ε∞ = 0.229 of exact exchange (with ε∞ from r²SCAN in our DFT code); the meta-GGA r²SCAN; or the GGA PBEsol. With less exact exchange a trapped carrier tends to spread further. The cell has 140 sites, on r²SCAN's lattice from our DFT code, with one mean-value k-point, a cutoff of 400 eV and the PAW files O, V_pv and Zn_GW. The starting structure and the spin came from an earlier search over sites, shapes and spins, in r²SCAN and HSE06 in our DFT code. HSE06 relaxed it at that spin, aiming at forces under 0.05 eV/Å. Each method was then made self-consistent at that one structure and spin, from HSE06's orbitals. To show the one k-point's error, which is probably smaller in the hybrids, PBEsol was also run on a 2×2×2 Monkhorst–Pack mesh. The contact term includes VASP's perturbative term for the core's polarisation at O and V, which VASP finds with a GGA's potential in every method. It leaves out the frozen core's polarisation at Zn. No zero-field splitting is given, since this method can't give one for spins on heavier atoms or on separate anions. The calculation is scalar-relativistic, with no spin–orbit coupling, and so has no g shift and no orbital term. It has no vibrations either. Nuclear spins, moments and abundances are from EasySpin's table, after Stone (IAEA INDC(NDS)-0658 and 0650). For V and Zn the quadrupole moment is from Stone's later table (INDC(NDS)-0833).", "lab_check": "For transition-metal guests' own nuclei, the method missed its check against 28 measured couplings: HSE06's median error in a coupling's size was 39%, with 8 within 30%. DD-PBE0's was 39%, r²SCAN's 51% and PBEsol's 48%. Even the 16 d³ and d⁵ ions of V to Fe, which have little orbital moment, were all too small in size in HSE06, by 30 to 57%. The 5 d⁷ and d⁸ ions of Co, Ni and Cu, whose orbital term is left out, were all too large, by 15 to 216%. For nuclei other than transition-metal guests' own, the method passed its check against 73 measured couplings of 45 centres: HSE06's median error in a coupling's size was 7%, with 65 within 30%. DD-PBE0's was 7%, r²SCAN's 10% and PBEsol's 19%. HSE06's median error in 16 measured quadrupole couplings' sizes was 8%, and 58 of 71 centres had the point group of their source's model. Signs weren't checked, and many of the measured values were read from abstracts or from others' tables. Another 8 measured centres have no finished calculation.", "known_error": "In tests in HSE06 on a few centres, the largest coupling of the atom with the most spin changed by up to 7% in a cell twice as large (5 centres, in SiC, AlN, Si₃N₄ and HfO₂), by up to 3% with a higher cutoff and finer grids (9 centres), and by under 1% when relaxed further (10). In the first two of those tests, weaker couplings changed by up to 11% and 6%. All of those were at the Γ point. For five more centres in smaller cells of InGaZnO₄, In₂O₃ and ZnO, three of them at a mean-value point, the higher cutoff and finer grids changed none by over 4%. In narrower gaps the spin reaches further, and the errors are larger: for Se⁺ in Si, in PBEsol, 512 sites on a mesh changed the nearest Si's coupling by about 20%, and a weaker one by over a factor of two. Each PAW file was tested on a few small radicals or free ions, against all-electron X2C in PySCF in the same functional, with the coupling's operator by our own code. Each isotope below has VASP's error in a for the worst test with s-like spin, and for the worst with pure p or d spin, whose a comes from polarisation alone, where there was such a test. Those errors are percentages of the all-electron HSE06 value, and a positive one lies on the side away from zero. With p or d spin, much of r²SCAN's and PBEsol's difference from HSE06 in a is this error in the core's treatment, so b and the atoms' spins compare the functionals more fairly. The field gradients weren't tested in that way. Quadrupole couplings of B, Zn, Ga, Ge and In may be somewhat off. Searching 47 defects again, with three times the random moves, found a state that was over 0.1 eV lower at 5 of their 154 stable charges (3%), all in oxides.", "definitions": "Couplings are for H = S·A·I, with the state's whole spin S, and include the sign of the isotope's magnetic moment. The isotropic part a is the contact term. The axial part b is half of the dipolar principal value of largest size, so an axial tensor has a + 2b along its axis and a − b across it. At g = 2, 28.0 MHz splits a line by 1 mT. Vzz is the electric field gradient's principal value of largest size, and η is |Vxx − Vyy|/|Vzz|. In the methods other than HSE06, b and Vzz are from the principal values whose axes lie nearest to HSE06's. An atom's spin is the net spin, in electrons, of all the space that is nearer to it than to any other atom, so a vacancy's is shared among its neighbours. The parts by angular momentum are those within its PAW sphere, which misses much of a diffuse orbital and can take in some of a neighbour's. Places are in Å from the defect's middle. They and the axes are in the Cartesian frame of the primitive cell below. A small v is a vacancy.", "notes": ["In PBEsol on the mesh a level is partly filled, or a filled one lies above an empty one, so there the state isn't a gapped ground state at this spin.", "Spin lies in the d shell of V. Except in high-spin d⁵ and octahedral d³, the missing orbital term can change its couplings by up to a factor of three, or even their sign."], "structure_in_HSE06": {"in_words": "One V lies on a 4-fold site of Zn, with 4 O at 1.91 to 1.92 Å.", "atoms_as_element_x_y_z_spin": ["V 0.00 0.00 0.00 1.85", "O 0.00 1.82 -0.57 0.03", "O -1.58 -0.91 -0.57 0.03", "O 1.58 -0.91 -0.57 0.03", "O 0.00 0.00 1.92 0.03"]}, "spin_on_all_atoms_by_element": {"HSE06": {"O": 0.12, "V": 1.85, "Zn": 0.03}, "DD-PBE0": {"O": 0.13, "V": 1.84, "Zn": 0.03}, "r²SCAN": {"O": 0.13, "V": 1.83, "Zn": 0.04}, "PBEsol": {"O": 0.2, "V": 1.67, "Zn": 0.13}, "PBEsol on the mesh": {"O": 0.23, "V": 1.6, "Zn": 0.17}}, "isotopes": {"⁵¹V": {"I": "7/2", "γ/2π_MHz/T": 11.213, "Q_barn": -0.052, "natural_abundance_percent": 99.75, "tests_on_radicals": {"with pure d spin": {"all_electron_a_in_HSE06_MHz": -278, "VASP's_error_percent": {"HSE06": 1, "PBEsol": 5}}}}, "¹⁷O": {"I": "5/2", "γ/2π_MHz/T": -5.774, "Q_barn": -0.0256, "natural_abundance_percent": 0.038, "tests_on_radicals": {"with s-like spin": {"all_electron_a_in_HSE06_MHz": -275, "VASP's_error_percent": {"HSE06": 3, "r²SCAN": 15, "PBEsol": 6}}, "with pure p spin": {"all_electron_a_in_HSE06_MHz": -58.8, "VASP's_error_percent": {"HSE06": 5, "r²SCAN": 69, "PBEsol": 19}}, "VASP's_error_in_b_in_HSE06_percent": 2}}, "⁶⁷Zn": {"I": "5/2", "γ/2π_MHz/T": 2.669, "Q_barn": 0.122, "natural_abundance_percent": 4.1, "tests_on_radicals": {"with s-like spin": {"all_electron_a_in_HSE06_MHz": 577, "VASP's_error_percent": {"HSE06": -2, "r²SCAN": -1, "PBEsol": 0}}, "VASP's_error_in_b_in_HSE06_percent": 3}}}, "about_the_shells": "No symmetry was imposed on the runs. The approximate point group has those of the crystal's operations that keep the nearby atoms within 0.07 Å (0.2 Å in a flexible network, if its bonds match), and the main spins and their couplings within 15%, in HSE06 or on a mesh if one was run. Spins and tensors are averaged over it, since the supercell and its k-point often have less symmetry than the defect. Where they split like nuclei by more than that, the group found is too low. A shell is the nuclei of one element that lie about as far from the defect's middle and whose principal values match within about 5% of the largest, by symmetry or by chance. Its values are their mean, and its place, neighbours and axis are those of one of them. Only the defect's own atoms, those with the most spin and the most strongly coupled are given, and none that lies nearly as close to the defect's image in the next cell. The values are for one frozen structure, whose spin can be gathered on fewer atoms than ESR finds. A real centre that hops or tunnels between like distortions shows their average, and one on another of the host's sites may differ.", "approximate_point_group": "C3v", "shells": [{"nucleus": "⁵¹V", "count": 1, "role": "the defect's own and the one with the most spin in HSE06", "place_Å": "0.00 0.00 0.00", "neighbours": "4 O at 1.91 to 1.92 Å", "spin_on_each_atom": {"HSE06": 1.848, "DD-PBE0": 1.844, "r²SCAN": 1.829, "PBEsol": 1.668, "PBEsol on the mesh": 1.603}, "spin_in_its_sphere_in_HSE06": {"s": 0.012, "p": 0.009, "d": 1.82}, "isotropic_a_MHz": {"HSE06": -114, "DD-PBE0": -114, "PBEsol": -90.3, "PBEsol on the mesh": -83.6}, "core's_part_of_a_in_HSE06_MHz": -232, "axial_b_MHz": {"HSE06": 7.15, "DD-PBE0": 7.17, "r²SCAN": 6.95, "PBEsol": 7.27, "PBEsol on the mesh": 6.91}, "principal_values_in_HSE06_MHz": [-121, -121, -99.9], "axis_of_b_in_HSE06": "0.00 0.00 1.00", "quadrupole_coupling_eQVzz/h_MHz": {"HSE06": 0.0, "DD-PBE0": 0.0, "r²SCAN": -0.12, "PBEsol": -0.04, "PBEsol on the mesh": -0.15}}, {"nucleus": "¹⁷O", "count": 1, "place_Å": "0.00 0.00 1.92", "from_the_nearest_atom_with_the_most_spin_Å": 1.92, "neighbours": "1 V at 1.92 Å and 3 Zn at 2.02 Å", "spin_on_each_atom": {"HSE06": 0.034, "DD-PBE0": 0.035, "r²SCAN": 0.036, "PBEsol": 0.031, "PBEsol on the mesh": 0.03}, "spin_in_its_sphere_in_HSE06": {"s": -0.001, "p": 0.009}, "isotropic_a_MHz": {"HSE06": 2.61, "DD-PBE0": 2.55, "r²SCAN": -0.34, "PBEsol": 1.18, "PBEsol on the mesh": -0.23}, "core's_part_of_a_in_HSE06_MHz": 1.0, "axial_b_MHz": {"HSE06": 2.11, "DD-PBE0": 2.1, "r²SCAN": 2.03, "PBEsol": 2.09, "PBEsol on the mesh": 2.16}, "principal_values_in_HSE06_MHz": [6.83, 0.49, 0.49], "axis_of_b_in_HSE06": "0.00 0.00 1.00", "quadrupole_coupling_eQVzz/h_MHz": {"HSE06": 0.06, "DD-PBE0": 0.08, "r²SCAN": 0.11, "PBEsol": -0.01, "PBEsol on the mesh": -0.13}}, {"nucleus": "¹⁷O", "count": 3, "place_Å": "1.58 -0.91 -0.57", "from_the_nearest_atom_with_the_most_spin_Å": 1.91, "neighbours": "1 V at 1.91 Å and 3 Zn at 2.02 to 2.04 Å", "spin_on_each_atom": {"HSE06": 0.028, "DD-PBE0": 0.029, "r²SCAN": 0.029, "PBEsol": 0.026, "PBEsol on the mesh": 0.024}, "spin_in_its_sphere_in_HSE06": {"s": -0.001, "p": 0.004}, "isotropic_a_MHz": {"HSE06": 2.9, "DD-PBE0": 2.82, "r²SCAN": 0.16, "PBEsol": 1.22, "PBEsol on the mesh": -0.12}, "core's_part_of_a_in_HSE06_MHz": 0.56, "axial_b_MHz": {"HSE06": 1.94, "DD-PBE0": 1.93, "r²SCAN": 1.96, "PBEsol": 1.89, "PBEsol on the mesh": 1.93}, "principal_values_in_HSE06_MHz": [6.78, 1.63, 0.29], "axis_of_b_in_HSE06": "0.83 -0.48 -0.28", "quadrupole_coupling_eQVzz/h_MHz": {"HSE06": -0.35, "DD-PBE0": -0.36, "r²SCAN": -0.38, "PBEsol": -0.31, "PBEsol on the mesh": -0.25}, "η_in_HSE06": 0.56}, {"nucleus": "⁶⁷Zn", "count": 6, "place_Å": "1.63 -2.84 0.04", "from_the_nearest_atom_with_the_most_spin_Å": 3.27, "neighbours": "4 O at 1.95 to 2.02 Å", "spin_on_each_atom": {"HSE06": 0.003, "DD-PBE0": 0.003, "r²SCAN": 0.003, "PBEsol": 0.005, "PBEsol on the mesh": 0.005}, "spin_in_its_sphere_in_HSE06": {"s": 0.001, "p": 0.001}, "isotropic_a_MHz": {"HSE06": 2.68, "DD-PBE0": 2.79, "r²SCAN": 4.0, "PBEsol": 5.86, "PBEsol on the mesh": 6.18}, "axial_b_MHz": {"HSE06": 0.2, "DD-PBE0": 0.2, "r²SCAN": 0.2, "PBEsol": 0.18, "PBEsol on the mesh": 0.17}, "principal_values_in_HSE06_MHz": [3.08, 2.49, 2.46], "axis_of_b_in_HSE06": "-0.24 0.96 -0.16", "quadrupole_coupling_eQVzz/h_MHz": {"HSE06": 8.49, "DD-PBE0": 8.5, "r²SCAN": 8.32, "PBEsol": 9.12, "PBEsol on the mesh": 9.5}, "η_in_HSE06": 0.35}, {"nucleus": "⁶⁷Zn", "count": 3, "place_Å": "1.64 -0.95 -2.61", "from_the_nearest_atom_with_the_most_spin_Å": 3.22, "neighbours": "4 O at 1.95 to 2.04 Å", "spin_on_each_atom": {"HSE06": 0.002, "DD-PBE0": 0.002, "r²SCAN": 0.003, "PBEsol": 0.004, "PBEsol on the mesh": 0.005}, "spin_in_its_sphere_in_HSE06": {"s": 0.001, "p": 0.001}, "isotropic_a_MHz": {"HSE06": 2.43, "DD-PBE0": 2.53, "r²SCAN": 3.53, "PBEsol": 5.09, "PBEsol on the mesh": 5.41}, "axial_b_MHz": {"HSE06": 0.21, "DD-PBE0": 0.21, "r²SCAN": 0.21, "PBEsol": 0.19, "PBEsol on the mesh": 0.18}, "principal_values_in_HSE06_MHz": [2.85, 2.27, 2.18], "axis_of_b_in_HSE06": "-0.22 0.13 0.97", "quadrupole_coupling_eQVzz/h_MHz": {"HSE06": 11.1, "DD-PBE0": 11.1, "r²SCAN": 10.9, "PBEsol": 11.6, "PBEsol on the mesh": 12.0}, "η_in_HSE06": 0.26}, {"nucleus": "⁶⁷Zn", "count": 3, "place_Å": "0.00 1.89 2.66", "from_the_nearest_atom_with_the_most_spin_Å": 3.26, "neighbours": "4 O at 1.96 to 2.02 Å", "spin_on_each_atom": {"HSE06": 0.002, "DD-PBE0": 0.002, "r²SCAN": 0.003, "PBEsol": 0.005, "PBEsol on the mesh": 0.005}, "spin_in_its_sphere_in_HSE06": {"s": 0.001, "p": 0.001, "d": 0.001}, "isotropic_a_MHz": {"HSE06": 2.13, "DD-PBE0": 2.22, "r²SCAN": 3.3, "PBEsol": 5.55, "PBEsol on the mesh": 5.72}, "axial_b_MHz": {"HSE06": 0.16, "DD-PBE0": 0.16, "r²SCAN": 0.15, "PBEsol": 0.14, "PBEsol on the mesh": 0.13}, "principal_values_in_HSE06_MHz": [2.45, 2.02, 1.92], "axis_of_b_in_HSE06": "0.00 0.83 0.56", "quadrupole_coupling_eQVzz/h_MHz": {"HSE06": 7.78, "DD-PBE0": 7.79, "r²SCAN": 7.64, "PBEsol": 8.44, "PBEsol on the mesh": 8.8}, "η_in_HSE06": 0.09}, {"nucleus": "¹⁷O", "count": 1, "place_Å": "0.00 0.00 -3.15", "from_the_nearest_atom_with_the_most_spin_Å": 3.15, "neighbours": "4 Zn at 1.97 to 2.01 Å", "spin_on_each_atom": {"HSE06": 0.0, "DD-PBE0": 0.0, "r²SCAN": 0.0, "PBEsol": 0.002, "PBEsol on the mesh": 0.002}, "isotropic_a_MHz": {"HSE06": 0.02, "DD-PBE0": 0.01, "r²SCAN": -0.03, "PBEsol": -1.92, "PBEsol on the mesh": -3.13}, "core's_part_of_a_in_HSE06_MHz": -0.03, "axial_b_MHz": {"HSE06": -0.31, "DD-PBE0": -0.31, "r²SCAN": -0.29, "PBEsol": -0.26, "PBEsol on the mesh": -0.24}, "principal_values_in_HSE06_MHz": [-0.6, 0.33, 0.33], "axis_of_b_in_HSE06": "0.00 0.00 1.00", "quadrupole_coupling_eQVzz/h_MHz": {"HSE06": 0.14, "DD-PBE0": 0.14, "r²SCAN": 0.16, "PBEsol": 0.17, "PBEsol on the mesh": 0.14}, "η_in_HSE06": 0.0}, {"nucleus": "¹⁷O", "count": 6, "place_Å": "-1.61 2.79 2.01", "from_the_nearest_atom_with_the_most_spin_Å": 3.8, "neighbours": "4 Zn at 1.96 to 1.98 Å", "spin_on_each_atom": {"HSE06": 0.0, "DD-PBE0": 0.0, "r²SCAN": 0.0, "PBEsol": 0.002, "PBEsol on the mesh": 0.002}, "isotropic_a_MHz": {"HSE06": -0.2, "DD-PBE0": -0.21, "r²SCAN": -0.44, "PBEsol": -2.49, "PBEsol on the mesh": -3.34}, "core's_part_of_a_in_HSE06_MHz": 0.01, "axial_b_MHz": {"HSE06": -0.18, "DD-PBE0": -0.18, "r²SCAN": -0.16, "PBEsol": -0.11, "PBEsol on the mesh": -0.13}, "principal_values_in_HSE06_MHz": [-0.55, -0.04, 0.01], "axis_of_b_in_HSE06": "-0.44 0.69 0.58", "quadrupole_coupling_eQVzz/h_MHz": {"HSE06": -0.13, "DD-PBE0": -0.13, "r²SCAN": -0.12, "PBEsol": -0.14, "PBEsol on the mesh": -0.14}, "η_in_HSE06": 0.7}], "agreement_between_methods": {"about": "Each is against HSE06. The overlap is 1 − Σ|s − s′|/Σ(|s| + |s′|) over all atoms, and is 1 where their spins are the same. The counts and the mean are over the shells above that have a principal value of 5 MHz or more in HSE06, and the mean is of the changes' sizes, in the principal value whose axis lies nearest to that of HSE06's largest. DD-PBE0 has nearly HSE06's share of exact exchange in this host, so their agreement is little test.", "DD-PBE0": {"overlap_of_the_atoms'_spins": 1.0, "shells_with_the_same_sign_of_a": "3 of 3", "same_strongest_shell": true, "mean_change_in_the_largest_principal_value_percent": 1}, "r²SCAN": {"overlap_of_the_atoms'_spins": 0.99, "shells_with_the_same_sign_of_a": "2 of 3", "same_strongest_shell": true, "mean_change_in_the_largest_principal_value_percent": 38}, "PBEsol": {"overlap_of_the_atoms'_spins": 0.9, "shells_with_the_same_sign_of_a": "3 of 3", "same_strongest_shell": true, "mean_change_in_the_largest_principal_value_percent": 22}}, "host_crystal": {"space_group": "P6_3mc", "primitive_cell_Å": ["3.2354 0.0000 0.0000", "-1.6177 2.8020 0.0000", "0.0000 0.0000 5.2115"], "supercell_matrix": [[2, 4, -1], [1, -3, -1], [-4, -3, -1]], "nearest_image_Å": 12.4}, "run_times": ["a rough start in PBEsol or PBEsol+U, an HSE06 relaxation, and the couplings in HSE06 and then in the three other methods, and in PBEsol on a mesh, in VASP (140 atoms): 13,349 s on 32 vCPUs (AMD EPYC)."]}